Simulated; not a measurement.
{"formula": "Ba4P", "space_group": "Cm", "property": "a calculation that gave no result", "of": {"calculation": "small strains"}, "method": {"name": "small strains, for the crystal as relaxed in r²SCAN+rVV10", "program": "The DFT code for the ground state"}, "notes": ["The remaining notes are on the crystal's structure and ground state.", "The crystal's structure is within 0.1 Å of space group C2/m."], "caution": "The crystal's structure or ground state is in some doubt; see the notes after the results.", "structure": {"cell": {"a": 15.744, "b": 4.078, "c": 9.538, "beta": 127.09}, "sites": [["Ba", "2a", 0, 0, 0], ["Ba", "2a", 0.0369, 0, 0.5664], ["Ba", "2a", 0.2237, 0, 0.4626], ["Ba", "2a", 0.8116, 0, 0.0997], ["P", "2a", 0.5178, 0, 0.283]], "relaxed_in": "r²SCAN+rVV10", "starting_structure": "a calculated one from the Alexandria database"}, "ground_state": {"method": "r²SCAN+rVV10", "program": "dft", "energy_above_hull_meV_per_atom": 38, "magnetic_order": "ferromagnetic", "kind_of_order_is_decided_in_this_method": false}, "notes_on_the_results": {"notes": ["It was stopped before it finished.", "The remaining notes are on the crystal's structure and ground state.", "The crystal's relaxation moved far from the starting structure.", "The crystal's relaxation began in space group I4/m with 5 atoms in the primitive cell, and didn't keep that symmetry.", "DFT often gives a metal weak moments that the real one lacks, so this one's may not be real."]}, "run_times": {"this_calculation": ["r²SCAN+rVV10 relaxation in a fixed cell, 5 runs (5 atoms, 15×15×15 k-mesh, spin-polarised): from 6.3 min (3 steps) to 19 min (8 steps) on 16 vCPUs, summing to 55 min.", "r²SCAN+rVV10 relaxation in a fixed cell, with its SCF unconverged, 29 runs (5 atoms, 15×15×15 k-mesh, spin-polarised): from 11 min to 2.2 h on 16 vCPUs, summing to 27 h.", "r²SCAN+rVV10 relaxation in a fixed cell, 15 runs (5 atoms, 15×15×15 k-mesh, spin-polarised): from 76 min (5 steps) to 5.6 h (7 steps) on 16 vCPUs, summing to 41 h.", "r²SCAN+rVV10 relaxation in a fixed cell, unconverged (5 atoms, 15×15×15 k-mesh, spin-polarised, 26 steps): 4.0 h on 16 vCPUs (Intel Xeon).", "r²SCAN+rVV10 single point, 2 runs (5 atoms, 15×15×15 k-mesh, spin-polarised): 3.1 to 9.8 min each on 16 vCPUs.", "Together these used 1178 vCPU-hours."]}}